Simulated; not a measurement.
{"material": "amorphous Ge₄₆Se₄₀S₁₄", "family": "infrared chalcogenide glasses", "design": {"base": "Ge", "second": "S", "second_percent": 14, "third": "Se", "third_percent": 40, "fourth": null, "fourth_percent": 0}, "nominal_atomic_percent": {"Ge": 46.0, "S": 14.0, "Se": 40.0}, "method": "One cell of this glass, which learned potentials quenched from the melt and DFT then relaxed. One cell's values scatter about the glass's. The melts were cooled under a load, which was chosen to bring six trial glasses near their measured densities. So fast a quench leaves more disorder than a real glass has, and the composition may really crystallise or unmix. VASP then calculated the cells in r²SCAN+rVV10 at one k-point, without spin. A cell counts as relaxed if no force is over 0.15 eV/Å. A learned potential proposes how the ions follow a strain or a field, and directions in which it slides are pinned. That can leave one cell's modulus a fifth too high. The moduli are Voigt's averages, an upper bound. Neighbours are counted within 0.4 Å of the sum of their covalent radii but not across four-membered rings, and their means are over the atoms. The mean bond length averages each kind of bond's median. The formation energy is from the elements' crystals and molecules, whose runs had their own cutoff and k-meshes, with no correction. The electrons' responses are plain r²SCAN's. The spectrum is of independent electrons on a finer mesh, with the empty bands raised by HSE06's shift. Tauc's line is fitted where α is 100,000 to 400,000 per cm. The index is at 1550 nm, from that spectrum alone. The index leaves out the defects' absorption, below the Tauc gap or under 0.25 eV in r²SCAN. A nearly gapless cell's index can be a fifth from the others'.", "check_against_measurements": {"summary": "Against measurements on chalcogenide films and glasses, this method's mean error, and its root-mean-square error in a change, were: density 3% low and 4% (32 cases, and 1 with no value); Young's modulus 14% low and 20% (32 cases); index 7% high and 11% (18 cases); dielectric constant κ 4% high and 24% (8 cases, and 2 with no value); Tauc gap 22% low and 29% (27 cases). Over amorphous materials of all sorts, they were 1% high and 2% for 50 bond lengths, and 1% high and 13% for 53 coordination numbers. Between like materials the Tauc gap did no better than predicting no change. There were too few cases to judge dielectric constant κ. No formation energy or thermal conductivity was compared.", "properties": {"density": {"bar": "met", "least_change_taken_as_resolved": "10%"}, "Young's modulus": {"bar": "missed, with an error in a change of 20%, against a bar of 13% and 44% for predicting no change", "least_change_taken_as_resolved": "22%"}, "refractive index": {"bar": "missed, with an error in a change of 11%, against a bar of 3.5% and 22% for predicting no change", "least_change_taken_as_resolved": "13%"}, "mean bond length": {"bar": "missed, with an error in a change of 2.7% among films, against a bar of 2% and 22% for predicting no change", "least_change_taken_as_resolved": "4%"}, "mean coordination number": {"bar": "missed, with an error in a change of 13% (15% among films), against a bar of 10% and 69% for predicting no change", "least_change_taken_as_resolved": "17%"}}, "failed": {"Tauc gap, between like materials": "an error in a change of 29%, against a bar of 9% and 24% for predicting no change"}}, "atoms_in_the_cell": {"Ge": 46, "S": 14, "Se": 40}, "density_g_per_cm3": 4.383, "youngs_modulus_gpa": 26.451, "mean_coordination": 2.92, "mean_bond_length_angstrom": 2.45, "formation_energy_ev_per_atom": -0.157, "bulk_modulus_gpa": 20.492, "shear_modulus_gpa": 10.293, "failures": [], "structure_from_the_learned_potential": {"cubic_cell_side_angstrom": 13.771, "positions_angstrom": {"Ge": [[9.827, 4.254, 0.549], [11.215, 0.446, 10.74], [8.763, 9.591, 12.762], [6.11, 11.404, 6.468], [2.67, 10.608, 8.352], [2.946, 2.104, 9.615], [13.607, 4.454, 9.465], [0.139, 2.769, 3.065], [5.584, 8.47, 1.312], [11.086, 0.915, 1.508], [5.711, 13.452, 3.288], [8.458, 9.155, 8.864], [13.303, 11.56, 6.884], [2.754, 6.843, 7.9], [7.778, 6.649, 11.233], [13.573, 2.139, 8.406], [9.762, 4.316, 10.971], [5.492, 7.453, 4.51], [8.005, 1.663, 12.753], [8.293, 8.643, 6.34], [12.674, 8.197, 0.773], [2.017, 5.606, 9.949], [0.763, 0.086, 0.81], [4.225, 12.911, 11.067], [8.005, 2.662, 2.959], [8.014, 2.23, 8.778], [11.472, 1.201, 5.582], [2.113, 13.257, 12.481], [2.368, 13.038, 5.978], [12.518, 11.471, 12.84], [9.162, 12.477, 7.789], [3.434, 2.015, 2.043], [11.944, 7.31, 9.686], [2.422, 3.533, 12.848], [8.759, 13.278, 4.93], [2.221, 7.424, 1.878], [3.182, 6.11, 13.586], [5.879, 5.381, 7.213], [11.659, 8.123, 4.109], [13.054, 5.201, 3.025], [2.572, 9.597, 12.381], [12.04, 9.302, 7.472], [10.766, 4.682, 7.068], [1.081, 6.642, 3.991], [2.265, 5.335, 5.864], [5.486, 12.362, 0.597]], "S": [[13.722, 8.467, 4.815], [0.922, 9.114, 1.064], [10.67, 12.51, 12.262], [11.182, 9.124, 2.175], [1.342, 12.443, 8.222], [12.762, 5.911, 7.85], [10.284, 3.192, 8.987], [0.68, 11.794, 5.003], [10.44, 9.405, 5.578], [10.443, 2.981, 2.466], [7.291, 9.095, 10.8], [13.291, 1.997, 0.823], [6.989, 11.268, 8.469], [4.496, 5.27, 5.214]], "Se": [[4.741, 7.952, 12.907], [8.848, 7.226, 13.333], [10.976, 5.891, 4.056], [7.784, 6.407, 5.746], [3.199, 11.466, 0.242], [6.305, 12.726, 12.081], [4.091, 10.588, 10.246], [5.007, 7.528, 8.141], [13.095, 12.02, 1.309], [0.587, 11.664, 11.357], [12.715, 3.147, 6.161], [7.149, 3.115, 10.949], [2.108, 2.641, 7.511], [1.277, 8.743, 8.341], [6.586, 6.683, 2.393], [2.182, 0.1, 2.713], [3.796, 9.046, 2.786], [12.846, 5.862, 0.701], [10.406, 10.587, 9.03], [11.852, 13.42, 7.412], [8.071, 0.15, 2.506], [10.507, 2.389, 12.427], [1.205, 1.576, 11.118], [5.118, 2.063, 3.623], [11.876, 13.681, 3.69], [8.861, 0.069, 9.86], [9.227, 1.814, 5.792], [12.216, 5.3, 11.242], [3.835, 4.116, 10.645], [4.106, 1.835, 13.556], [6.994, 10.35, 1.039], [6.347, 13.666, 5.896], [9.527, 6.892, 9.141], [7.412, 3.507, 0.636], [7.158, 10.105, 4.791], [11.893, 9.168, 12.511], [2.189, 3.984, 2.287], [1.526, 6.891, 11.897], [4.588, 0.482, 9.142], [3.798, 10.725, 6.208]]}}, "structure_relaxed_by_dft": {"cubic_cell_side_angstrom": 13.808, "positions_angstrom": {"Ge": [[9.756, 4.234, 0.584], [11.24, 0.465, 10.844], [8.72, 9.467, 12.574], [6.146, 11.446, 6.52], [2.721, 10.62, 8.408], [2.895, 2.095, 9.634], [13.668, 4.482, 9.475], [0.157, 2.799, 3.112], [5.561, 8.605, 1.331], [11.073, 0.909, 1.527], [5.671, 13.352, 3.329], [8.501, 9.254, 8.79], [13.435, 11.615, 6.942], [2.773, 6.854, 7.847], [7.983, 6.292, 11.039], [13.501, 2.119, 8.517], [9.994, 4.391, 10.974], [5.502, 7.415, 4.551], [8.012, 1.616, 12.863], [8.366, 8.728, 6.314], [12.691, 8.256, 0.815], [2.03, 5.657, 9.936], [0.722, 0.098, 0.781], [4.177, 12.952, 11.1], [7.931, 2.589, 3.032], [7.982, 2.246, 8.924], [11.479, 1.174, 5.618], [2.087, 13.297, 12.518], [2.489, 13.109, 6.087], [12.517, 11.493, 12.869], [9.268, 12.593, 7.825], [3.457, 2.007, 1.997], [12.04, 7.379, 9.61], [2.474, 3.606, 12.86], [8.813, 13.229, 4.888], [2.233, 7.486, 1.877], [3.266, 6.177, 13.628], [6.018, 5.443, 7.308], [11.682, 8.176, 4.124], [13.177, 5.286, 3.087], [2.56, 9.599, 12.361], [12.125, 9.366, 7.51], [10.769, 4.699, 7.098], [1.147, 6.771, 4.05], [2.328, 5.284, 5.831], [5.463, 12.432, 0.629]], "S": [[13.759, 8.633, 4.741], [0.896, 9.176, 1.091], [10.652, 12.538, 12.296], [11.122, 9.134, 2.186], [1.445, 12.5, 8.284], [12.818, 5.907, 7.821], [10.359, 3.192, 9.027], [0.707, 12.038, 5.053], [10.483, 9.501, 5.63], [10.389, 2.96, 2.496], [7.294, 8.849, 10.632], [13.293, 2.003, 0.847], [7.007, 11.263, 8.523], [4.637, 5.194, 5.337]], "Se": [[4.742, 8.087, 12.936], [8.768, 7.124, 13.225], [11.084, 5.915, 4.152], [7.845, 6.519, 5.672], [3.195, 11.489, 0.213], [6.265, 12.806, 12.135], [4.155, 10.631, 10.284], [5.027, 7.535, 8.238], [13.104, 12.061, 1.291], [0.523, 11.758, 11.371], [12.723, 3.115, 6.192], [7.07, 3.021, 11.083], [1.999, 2.546, 7.528], [1.272, 8.799, 8.286], [6.437, 6.689, 2.331], [2.171, 0.122, 2.661], [3.758, 9.204, 2.744], [12.835, 5.912, 0.768], [10.456, 10.654, 9.092], [11.893, 13.438, 7.477], [8.03, 0.073, 2.51], [10.515, 2.465, 12.486], [1.165, 1.604, 11.171], [5.081, 1.947, 3.66], [11.87, 13.687, 3.719], [8.878, 0.081, 9.943], [9.237, 1.706, 5.882], [12.277, 5.387, 11.28], [3.853, 4.13, 10.587], [4.164, 1.848, 13.558], [7.043, 10.425, 1.034], [6.419, 13.699, 5.944], [9.661, 6.948, 8.971], [7.354, 3.472, 0.718], [7.183, 10.169, 4.8], [11.916, 9.182, 12.56], [2.204, 3.981, 2.231], [1.512, 6.839, 11.962], [4.558, 0.465, 9.17], [3.856, 10.702, 6.279]]}}, "run_times": ["melt and quench on a learned NEP in LAMMPS, and an anneal on PET-MAD-S 1.6, 6 runs (100 atoms): 1,077 to 1,409 s each on 4 vCPUs (AMD EPYC).", "r²SCAN+rVV10 relaxation in VASP, 6 runs (100 atoms): 489 to 880 s each on 16 vCPUs (AMD EPYC, Intel Xeon).", "r²SCAN response to a field in VASP, 4 runs (100 atoms): 1,131 to 3,412 s each on 16 vCPUs (AMD EPYC, Intel Xeon).", "r²SCAN+rVV10 force constants in VASP, 4 runs (100 atoms): 390 to 745 s each on 16 vCPUs (AMD EPYC, Intel Xeon).", "r²SCAN+rVV10 elastic constants in VASP, 6 runs (100 atoms): 693 to 1,191 s each on 16 vCPUs (AMD EPYC, Intel Xeon).", "HSE06 levels in VASP, 4 runs (100 atoms): 198 to 324 s each on 16 vCPUs (AMD EPYC).", "r²SCAN optical spectrum in VASP, 4 runs (100 atoms): 396 to 619 s each on 16 vCPUs (AMD EPYC, Intel Xeon)."]}